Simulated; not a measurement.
{"formula": "In2(CN2)3", "space_group": "R-3c", "property": "lattice thermal conductivity", "of": {"temperature_K": 600}, "method": {"name": "the phonons' Boltzmann equation with three-phonon, four-phonon and isotope scattering, and wave-like tunnelling between branches, on forces from r²SCAN", "program": "The DFT code, and phono3py 4.13, with our own scripts for the force constants, the four-phonon rates and the isotopes' scattering", "known_error": "In our test of r²SCAN near 300 K on 7 crystals with such strongly damped phonons, it was typically a factor of 1.4 from the measured value, and mostly too low. Our first tests had four-phonon rates from the quartic constants alone. With this record's method, on r²SCAN's or r²SCAN+rVV10's forces from the DFT code, 68 crystals' conductivities near 300 K lay a median of 12% above their measured values, and missed them by a factor of 1.3 on average. Most of those have no molecular ion."}, "notes": ["The crystal is taken as perfectly ordered, and any mixing of its elements on one kind of site, as in a solid solution, would usually lower the conductivity, and greatly if their masses differ widely.", "The conductivity is a mean over directions, for the perfect lattice as it is at 0 K, whether or not that survives to this temperature.", "The force constants were fitted to the forces in 64 randomly displaced supercells, with Born charges found by perturbation theory with r²SCAN.", "The strongest bonds set the cubic forces' share, which says little of a loosely held atom.", "The carriers' medians are weighted by the heat that each mode carries, and that of the free path needn't be the product of the other two. These medians follow whichever modes still carry the heat, so more scattering can raise them.", "Branches are counted from the lowest at each wavevector.", "The phonons' mesh has 441 wavevectors, and a listed mode's share of the heat is that of all its equivalent wavevectors together. The modes nearest Γ also stand for the longer waves that the mesh misses, so their shares, and those of the lowest frequencies, depend on the mesh.", "Tunnelling between branches is in the conductivity, and is left out of the shares of the heat and of the medians.", "The grains' walls are taken to scatter every phonon. The values by axis within one grain have the bulk crystal's tunnelling.", "Wavevectors q are in the reciprocal axes of the conventional cell.", "The remaining notes are on the crystal's structure and ground state.", "The gap in r²SCAN is typically 20 to 30% too narrow, by our tests."], "caution": "Some of these results are doubtful; see the notes after them.", "structure": {"cell": {"a": 6.094, "c": 28.914}, "sites": [["In", "12c", 0, 0, 0.1638], ["C", "18e", 0.303, 0, 0.25], ["N", "36f", 0.0047, 0.3987, 0.9574]], "relaxed_in": "r²SCAN", "starting_structure": "a calculated one from the Alexandria database"}, "values": {"conductivity_W_per_m_K": 3.7, "conductivity_by_axis_W_per_m_K": {"a": null, "b": null, "c": 5.3}, "isotopically_pure_conductivity_W_per_m_K": 3.8, "conductivity_in_100_nm_grains_W_per_m_K": 2.9, "conductivity_by_axis_within_one_100_nm_grain_W_per_m_K": {"a": null, "b": null, "c": 4.3}, "frequency_below_which_heat_is_carried_in_100_nm_grains_cm-1": {"50%": 68, "90%": 293}, "percent_of_heat_by_the_lowest_three_branches_in_100_nm_grains": 56, "lattice_thermal_diffusivity_mm2_per_s": 1.6, "isochoric_heat_capacity_MJ_per_m3_K": 2.41, "heat_carriers": {"median_free_path_nm": 23, "median_speed_km_per_s": 2.7, "median_lifetime_ps": 6.8, "percent_of_heat_capacity_that_carries_half_the_heat": 0.85}, "frequency_below_which_heat_is_carried_cm-1": {"50%": 53, "90%": 236}, "percent_of_heat_by_frequency_cm-1": {"0 to 50": 42, "50 to 100": 35, "100 to 150": 8, "150 to 200": 3, "200 to 250": 2, "250 to 300": 2, "300 to 350": 2, "over 350": 5}, "percent_of_heat_by_branch": {"1": 20, "2": 25, "3": 19, "4": 6, "5": 10, "6": 1, "7 to 66": 19}, "modes_that_carry_the_most_heat": [{"branch": 2, "at": "q = (1/7, 0, 1/3)", "equivalent_wavevectors": 6, "frequency_cm-1": 33, "speed_km_per_s": 3.8, "lifetime_ps": 28, "percent_of_heat": 4.3}, {"branch": 2, "at": "q = (0, 1/7, 1/3)", "equivalent_wavevectors": 6, "frequency_cm-1": 33, "speed_km_per_s": 3.6, "lifetime_ps": 26, "percent_of_heat": 3.9}, {"branch": 3, "at": "q = (1/7, 0, 0)", "equivalent_wavevectors": 6, "frequency_cm-1": 43, "speed_km_per_s": 4.7, "lifetime_ps": 13, "percent_of_heat": 3.7}, {"branch": 1, "at": "q = (1/7, 0, 0)", "equivalent_wavevectors": 6, "frequency_cm-1": 21, "speed_km_per_s": 2.2, "lifetime_ps": 50, "percent_of_heat": 3.1}, {"branch": 3, "at": "q = (0, 1/7, 1/3)", "equivalent_wavevectors": 6, "frequency_cm-1": 51, "speed_km_per_s": 5.7, "lifetime_ps": 7.7, "percent_of_heat": 2.7}, {"branch": 1, "at": "q = (1/7, 0, 1/3)", "equivalent_wavevectors": 6, "frequency_cm-1": 23, "speed_km_per_s": 2.2, "lifetime_ps": 44, "percent_of_heat": 2.3}, {"branch": 3, "at": "q = (1/7, 0, 1/3)", "equivalent_wavevectors": 6, "frequency_cm-1": 51, "speed_km_per_s": 5.5, "lifetime_ps": 6.8, "percent_of_heat": 2.2}, {"branch": 2, "at": "q = (1/7, 0, 0)", "equivalent_wavevectors": 6, "frequency_cm-1": 23, "speed_km_per_s": 2.5, "lifetime_ps": 27, "percent_of_heat": 2.2}], "heat_capacity_weighted_anharmonic_linewidth_percent_of_frequency": 5.9, "that_linewidth_without_four_phonon_scattering_percent": 3.2, "cubic_forces_at_classical_thermal_displacements_percent_of_harmonic": 21, "four_phonon_percent_of_heat_carrying_phonons_scattering": 12, "tunnelling_percent_of_conductivity": 17}, "ground_state": {"method": "r²SCAN", "program": "dft", "energy_above_hull_meV_per_atom": 0, "magnetic_order": "none"}, "notes_on_the_results": {"notes": ["The isotopes' scattering is by Tamura's formula, with each atom's density of modes from our own sum over 15,151 wavevectors, in place of phono3py's widths.", "The four-phonon rates are our own sum of the golden rule. Beside the quartic constants, their amplitude has the cubic ones in second order, which cancel much of the quartic term where stiff bonds swing. Here four-phonon scattering still gives much of the mean linewidth. Small errors in the fitted constants can spoil that cancellation, so the linewidth may be too high, and the conductivity too low.", "Resonances, which the three-phonon rates already count, are subtracted from the four-phonon ones, and a rate that then falls below zero is set to zero.", "The values along a and b aren't settled, since in the relaxation-time approximation they change by 11% between a coarser mesh of phonons and this one.", "The conductivity along c may not be converged, since the mesh of phonons has no more wavevectors along c than the coarser one that checks it.", "The conductivity would be 14% higher without four-phonon scattering, and unchanged in the relaxation-time approximation.", "Our own correction for the longest sound waves, which phono3py's mesh samples poorly, gives 10% of the conductivity.", "Tunnelling isn't calculated again for the mean values without four-phonon scattering, with one isotope of each element and in grains, but is held at 0.64 W/(m K).", "By the fitted force constants, the lowest optical mode at Γ is 58 cm⁻¹, moving the atoms mostly perpendicular to c, with 74% of its kinetic energy on In and 26% on N; and the lowest mode of the waves that double the cell, at q = (0, 0, 3/2), is 40 cm⁻¹, moving the atoms mostly perpendicular to c, with 69% of its kinetic energy on In and 25% on N. Under 40 cm⁻¹ the fit can be off by tens of cm⁻¹, and can hide a weak instability.", "At 600 K its phonons are strongly damped. Heat then also shifts their frequencies, which is left out, and can change the value by a third or more.", "A separate calculation of its harmonic spectrum, by frozen waves, found no imaginary mode at its own wavevectors."]}, "run_times": {"this_property": ["Drawing of randomly displaced supercells: 3 s on 4 vCPUs (AMD EPYC).", "r²SCAN single point, 58 runs: from 7 s (110 atoms, 2 k-points) to 23 s (110 atoms, 6 k-points) on 16 vCPUs (AMD EPYC), summing to 12 min.", "r²SCAN single point, 10 runs: from 11 s (66 atoms, 2 k-points) to 19 s (88 atoms, 2 k-points) on 4 vCPUs (AMD EPYC), summing to 2.8 min.", "r²SCAN DFPT permittivity and Born charges with their ground state (22 atoms, 49 k-points, further k-points of its own for the field's response): 22 s on 16 vCPUs (AMD EPYC).", "phono3py and our own script, phonon Boltzmann transport with three-phonon scattering and randomly sampled four-phonon processes, after a fit of force constants to given forces (22 atoms, 441 three-phonon q-points): 25 min on 16 vCPUs (AMD EPYC).", "Together these used 10 vCPU-hours."]}}